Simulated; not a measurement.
{"formula": "LiYbAlF6", "space_group": "P-31c", "property": "elastic stiffness", "method": {"name": "r²SCAN, from the stresses under strains of about 1% with the atoms relaxed, at 0 K", "program": "dft", "known_error": "In our tests of r²SCAN on semiconductors and insulators without moments, the bulk modulus was typically 6% from the measured one (167 crystals), and the shear modulus 4%, mostly too high (57)."}, "notes": ["The constants are the independent ones, in Voigt's notation, with x along a and y in the plane of a and b.", "The first three moduli are a polycrystal's, as Hill's means of Reuss's and Voigt's bounds, and they give the sound speeds and the Debye temperature. The hydrostatic bulk modulus is a single crystal's, in the limit of zero pressure. The minimum conductivity is Cahill's estimate of what vibrations alone would carry in the same solid fully disordered, at high temperature, and isn't the crystal's.", "An elastically stable crystal can still have unstable vibrations.", "The values leave out spin–orbit coupling.", "The remaining notes are on the crystal's structure and ground state.", "r²SCAN binds trivalent Yb too weakly, by about 0.6 eV for each Yb atom beyond its usual error, and divalent YbCl₂ by 0.4, in our tests against measurement.", "r²SCAN puts ytterbium's filled 4f states too high, so the real gap may be much wider than r²SCAN's.", "With spin–orbit coupling a gap in r²SCAN is usually too narrow, so it needn't be nearer the real one than the gap without."], "structure": {"cell": {"a": 5.019, "c": 9.845}, "sites": [["Li", "2c", "1/3", "2/3", 0.25], ["Yb", "2b", 0, 0, 0], ["Al", "2d", "2/3", "1/3", 0.25], ["F", "12i", 0.0287, 0.3797, 0.6453]], "relaxed_in": "r²SCAN", "starting_structure": "a calculated one from the Materials Project"}, "values": {"bulk_modulus_GPa": 74.2, "shear_modulus_GPa": 37.2, "young_modulus_GPa": 95.6, "poisson_ratio": 0.29, "elastically_stable": true, "elastic_constants_GPa": {"C11": 120, "C12": 46.0, "C13": 56.2, "C33": 110, "C44": 54.8, "C15": 22.1}, "density_g_per_cm3": 4.96, "hydrostatic_bulk_modulus_GPa": 74.2, "bulk_modulus_bounds_GPa": [74.2, 74.2], "shear_modulus_bounds_GPa": [32.1, 42.2], "universal_anisotropy_index": 1.6, "bulk_over_shear_modulus": 2.0, "young_moduli_along_x_y_z_GPa": [74.4, 74.4, 72.4], "linear_compressibilities_along_x_y_z_per_TPa": [4.5, 4.5, 4.48], "longitudinal_sound_speed_km_per_s": 4.99, "transverse_sound_speed_km_per_s": 2.74, "mean_sound_speed_km_per_s": 3.05, "debye_temperature_K": 398, "minimum_lattice_thermal_conductivity_W_per_m_K": 1.1}, "ground_state": {"method": "r²SCAN", "program": "dft", "energy_above_hull_meV_per_atom": 0, "magnetic_order": "none"}, "run_times": {"this_property": ["r²SCAN relaxation in a fixed cell for the elastic constants, 4 runs (18 atoms, 1,372 k-points): from 2.6 min (5 steps) to 3.9 min (6 steps) on 16 vCPUs (AMD EPYC), summing to 13 min."]}}